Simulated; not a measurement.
{"formula": "CsTlSiSe3", "space_group": "P-1", "property": "relaxed structure and formation energy", "method": {"name": "r²SCAN+rVV10", "program": "our DFT code"}, "notes": ["A learned potential took the relaxation's first steps, and DFT finished it. No distortion of lower symmetry was looked for, except any that an order of spins or orbitals brings, so the crystal may be unstable against one.", "The values with spin–orbit coupling rest on a further run, with no atom moved. All the others leave it out. In our tests on six compounds, our DFT code and VASP differed by 0.01 eV per atom on average in the coupling's effect on the formation energy.", "The hull is built from a list of measured and predicted phases of these elements, in the same method. Most of those were relaxed by a learned potential and then loosely by DFT, which in a few left the potential's cell as it was.", "Without spin–orbit coupling, which lowers free atoms of Tl, Pb, Bi and Po, the cohesive energy is too high.", "A label such as Se1 counts that element's sites, in the structure's order.", "The formation energy is relative to bcc Cs, hcp Tl, diamond Si and trigonal Se.", "Our list of phases has no other structure of this formula, so none was compared.", "The gap in r²SCAN+rVV10 is typically 20 to 30% too narrow, by our tests."], "structure": {"cell": {"a": 7.126, "b": 7.424, "c": 8.843, "alpha": 75.1, "beta": 66.57, "gamma": 66.15}, "sites": [["Cs", "2i", 0.2273, 0.421, 0.1723], ["Tl", "2i", 0.3992, 0.8173, 0.387], ["Si", "2i", 0.1192, 0.9526, 0.8138], ["Se", "2i", 0.1487, 0.1788, 0.5924], ["Se", "2i", 0.2414, 0.9882, 0.0105], ["Se", "2i", 0.2806, 0.6423, 0.7465]], "relaxed_in": "r²SCAN+rVV10", "before_relaxation": {"source": "a calculated one from the Open Quantum Materials Database", "space_group": "P-1", "cell": {"a": 7.306, "b": 7.639, "c": 9.058, "alpha": 75.23, "beta": 66.67, "gamma": 66.18}, "sites": [["Cs", "2i", 0.2208, 0.4229, 0.1786], ["Tl", "2i", 0.394, 0.8159, 0.4016], ["Si", "2i", 0.1214, 0.9503, 0.8194], ["Se", "2i", 0.1599, 0.1712, 0.6004], ["Se", "2i", 0.2364, 0.9837, 0.0165], ["Se", "2i", 0.277, 0.6446, 0.7559]]}}, "values": {"formation_energy_eV_per_atom": -0.88, "energy_above_hull_meV_per_atom": 0, "cohesive_energy_eV_per_atom": 3.56, "band_gap_eV": 2.23, "gap_is_direct": false, "least_direct_gap_eV": 2.5, "density_g_per_cm3": 5.13, "volume_Å3_per_atom": 32.5, "magnetic_order": "none", "formation_energy_with_spin_orbit_eV_per_atom": -0.857, "band_gap_with_spin_orbit_eV": 2.18, "least_direct_gap_with_spin_orbit_eV": 2.37, "dimensions_of_bonding": 3, "is_polar": false, "nearest_neighbours_Å": {"Si–Se": 2.23, "Tl–Se": 3.02, "Cs–Se": 3.56}, "neighbours": {"Cs": "8 Se at 3.56 to 4.11 Å [1 more Se at 4.67 Å]", "Tl": "4 Se at 3.02 to 3.45 Å [TlSe₄, all to one side, with angles of 74 to 164°; 2 more Se at 3.69 to 3.77 Å]", "Si": "4 Se (1 at 2.23, 1 at 2.24 and 2 at 2.34 Å) [SiSe₄ tetrahedron, angles 95 to 114°]", "Se1": "1 Si at 2.23 Å, 2 Tl at 3.12 and 3.31 Å and 2 Cs at 3.56 and 3.62 Å", "Se2": "2 Si at 2.34 Å (85° apart) and 3 Cs (1 at 3.79, 1 at 3.81 and 1 at 4.11 Å)", "Se3": "1 Si at 2.24 Å, 2 Tl at 3.02 and 3.45 Å and 3 Cs (1 at 3.60, 1 at 3.63 and 1 at 3.68 Å)"}, "shortest_distances_of_other_pairs_Å": {"Si–Si": 3.16, "Tl–Si": 3.68}, "lowest_mixture_of_other_formulas": [{"formula": "Cs2Si2Se5", "space_group": "C2/c", "share_of_atoms": 0.375, "formation_energy_eV_per_atom": -1.002, "structure_is_from": "the Materials Project"}, {"formula": "Tl4SiSe4", "space_group": "C2/c", "share_of_atoms": 0.375, "formation_energy_eV_per_atom": -0.532, "structure_is_from": "the Materials Project"}, {"formula": "Cs2SiSe3", "space_group": "C2/m", "share_of_atoms": 0.25, "formation_energy_eV_per_atom": -1.188, "structure_is_by_analogy": true}], "energy_above_that_mixture_meV_per_atom": -7}, "notes_on_the_results": {"notes": ["Through its 4 Se, Tl shares edges with 2 Tl and 1 Si, and corners with 2 Si. Through its 4 Se, Si shares edges with 1 Tl and 1 Si, and corners with 2 Tl. That count leaves out Cs.", "No moments survive from a start with parallel spins.", "The band gap is indirect, from the zone-boundary point k = (0.5, 0.5, 0.5) to a point near k = (0, 0, 0.33). The least direct gap lies at the zone-boundary point k = (0.5, 0.5, 0.5). Here k is in the reciprocal axes of the conventional cell."], "on_the_method": {"known_error": "On compounds with a large volume per atom in our tests, it missed measured formation enthalpies by 0.06 eV per atom and volumes by 1.7% on average. Its competing phases and elements may have used any of our builds. Put on one zero, their energies agreed within 0.13 meV per atom in nine of ten, but about one magnetic run in fifty ended in another state."}}, "run_times": {"relaxation_and_ground_state": ["The learned potential PET-MAD, first guess at the structure, which DFT may not use (12 atoms): 13 s on 4 vCPUs (AMD EPYC).", "Our DFT code, r²SCAN+rVV10 single point, 2 runs (12 atoms): 13 s (36 k-points, spin-polarised) and 20 s (120 k-points) on 16 vCPUs (Intel Xeon).", "Our DFT code, r²SCAN+rVV10 single point (12 atoms, 18 k-points): 11 s on 4 vCPUs (Intel Xeon).", "Our DFT code, r²SCAN+rVV10 relaxation (12 atoms, 36 k-points, 8 steps): 21 s on 16 vCPUs (Intel Xeon).", "Our DFT code, r²SCAN+rVV10 single point with band energies, 2 runs (12 atoms, 36 k-points): 18 s (bands at 46 k-points) and 19 s (bands at 105 k-points) on 16 vCPUs (Intel Xeon).", "Our DFT code, r²SCAN+rVV10+SOC single point with band energies (12 atoms, 18 k-points, bands at 15 k-points): 21 s on 16 vCPUs (Intel Xeon).", "Together these used 31 vCPU-minutes."]}}